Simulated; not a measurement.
{"formula": "K3ScCr2S6", "space_group": "C2/m", "property": "magnetic ordering temperature, exchange couplings and magnons", "method": {"name": "r²SCAN fit to collinear orders' energies, with a classical Monte Carlo", "program": "The DFT code and UppASD 6.0.2", "known_error": "On insulators in our tests, it came within a quarter of the measured ordering temperature for 8 of 17, and was mostly too high."}, "notes": ["These values belong to the calculated collinear order, which may well not be the real one, and another order would have others.", "The couplings are from the energies of collinear orders, with the relaxed crystal held. 16 runs were made, in cells of up to 24 atoms. The k-meshes have 18 to 36 points.", "The Curie–Weiss temperature is much rougher than an ordering temperature, and can have the wrong sign where couplings compete.", "A coupling's neighbours are the number of such pairs that an atom of its first site has, on average.", "With the same couplings, quantum spins S would have mean-field and Curie–Weiss temperatures (S + 1)/S times as large as these classical ones.", "For Cr, Mn, Fe and Ni, r²SCAN's couplings are about 1.2 to 2.2 times too strong (judging by Alaei et al., arXiv:2504.15764). Classical spins order too low, which partly hides that in the temperature.", "The remaining notes are on the crystal's structure and ground state.", "r²SCAN can choose the wrong magnetic order, or give one to a crystal that really has none."], "caution": "Some of these results are doubtful; see the notes after them.", "structure": {"cell": {"a": 6.406, "b": 11.095, "c": 7.492, "beta": 106.6}, "sites": [["K", "2a", 0, 0, 0], ["K", "4g", 0, 0.337, 0], ["Sc", "2d", 0, 0.5, 0.5], ["Cr", "4h", 0, 0.1668, 0.5], ["S", "4i", 0.2135, 0, 0.6832], ["S", "8j", 0.2354, 0.3261, 0.6843]], "relaxed_in": "r²SCAN", "starting_structure": "a calculated one from the Alexandria database"}, "values": {"curie_temperature_K": 23, "mean_field_temperature_K": 111, "curie_weiss_temperature_K": 111, "model_keeps_the_order": true, "magnon_bandwidth_meV": 36, "mean_spins_with_what_they_induce_μB": {"Cr": 3.0}, "chief_couplings": [{"pair": "Cr–Cr", "distance_Å": 3.7, "neighbours": 1, "J_meV": 10.6}, {"pair": "Cr–Cr", "distance_Å": 3.7, "neighbours": 2, "J_meV": 10.1}, {"pair": "Cr–Cr", "distance_Å": 6.41, "neighbours": 2, "J_meV": 0.32}, {"pair": "Cr–Cr", "distance_Å": 6.41, "neighbours": 4, "J_meV": 0.26}, {"pair": "Cr–Cr", "distance_Å": 7.39, "neighbours": 1, "J_meV": -3.8}]}, "ground_state": {"method": "r²SCAN", "program": "dft", "energy_above_hull_meV_per_atom": 19, "magnetic_order": "ferromagnetic", "kind_of_order_is_decided_in_this_method": false}, "notes_on_the_results": {"notes": ["They are fitted to E = −Σ J e·e over pairs of unit vectors, so a positive J favours parallel spins. There are 7 couplings, out to 7.5 Å, which take in those of longer bonds. Of the couplings, 2 are too small to tell from none, and taken as none. The fit has no separate term for one bond within that reach, at 7.40 Å, so its coupling is either missing or taken in by others. The fit misses the energies by 0.11 meV per spin, where those energies span 27 meV per spin.", "All of one atom's couplings add up to: Cr +28.6 meV.", "In the model this order is stable against every small turn, so no spiral, canting or other order lies lower.", "In one direction its order has next to no stiffness, since its layers or chains are hardly coupled or since couplings cancel, and a lone layer or chain of such spins never quite orders. So the Monte Carlo's figure is only an estimate: the temperature at which the order spreads across the finite sample that was simulated, or across one of its layers. Whether and where the real crystal orders would depend on its anisotropy and on quantum fluctuations, which are left out.", "The magnons are from linear spin-wave theory without anisotropy, and some spins twist almost freely, at least in one direction, so no stiffness is given for the long waves.", "The remaining notes are on the crystal's structure and ground state.", "The magnetic order is undecided, since the lowest states are too close to rank with confidence.", "The gap depends on the order: in r²SCAN and on the same k-points, another state, with opposed spins and no net moment, has a gap that is 0.09 eV wider.", "Without a U, the gap in r²SCAN of a compound with moments on an open d shell can be several times too narrow."]}, "run_times": {"this_property": ["r²SCAN single point, 2 runs (12 atoms, 36 k-points, spin-polarised): 18 to 30 s each on 4 vCPUs (Intel Xeon).", "r²SCAN single point, 14 runs (24 atoms, spin-polarised): from 9 s (24 k-points) to 33 s (18 k-points) on 16 vCPUs (Intel Xeon), summing to 3.5 min.", "UppASD, classical Heisenberg Monte Carlo temperature scan with the model's ground state and spin waves (2 spins and 10 couplings per cell, supercells of some thousands of spins): 28 s on 16 vCPUs (Intel Xeon).", "Together these used 66 vCPU-minutes."]}}